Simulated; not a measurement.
{"formula": "WMoSe3S", "space_group": "P3m1", "property": "orbital make-up of the electronic states", "method": {"name": "r²SCAN+rVV10, with Löwdin's projections of the states", "program": "our DFT code", "known_error": "In our tests on 61 crystals, our DFT code and VASP agreed within 0.05 eV on a centre and 1 point on a share nine times in ten, but another choice of orbitals often changes a share by 10 to 60% of itself, and typically moves a centre by 0.1 eV, or by 0.3 for an early metal's d and 0.7 for a metal's p."}, "notes": ["Our DFT code projects the states on free atoms' orbitals, made orthogonal by Löwdin's method, and our own script averages over energy, so counts and shares are approximate.", "A shell's centre is the mean energy of the middle 80% of its filled states, over all its element's atoms, and its marks are the means around their 10% and 90% points. Its count includes its share of the bonds, so a formally empty shell has one too.", "Energies are from the valence-band top, and states are counted down to −17 eV. A shell may have gaps between its marks, so its centre is a mean and needn't be a level. Weight in a distant band can pull a mark far out, and the centre too.", "The shares of the highest filled and the lowest empty state are means over any states that are degenerate with them. Those within 0.3 eV can differ, since a flatter band nearby can outweigh that state.", "The rest of the states lies in shells that aren't named, such as most elements' outer s, or in no orbital, as between the atoms. Most metals' empty p shells aren't projected on, so their neighbours' counts and shares take in part of that weight.", "These states are calculated without spin–orbit coupling, which would split Se 4p and W 5d."], "caution": "The crystal's structure or ground state is in some doubt; see the notes after the results.", "values": {"filled_shells": {"W 5d": {"electrons_per_atom": 4.9, "centre_eV": -3.57, "lower_mark_eV": null, "upper_mark_eV": -1.0}, "Mo 4d": {"electrons_per_atom": 5.2, "centre_eV": -3.0, "lower_mark_eV": -7.6, "upper_mark_eV": -0.9}, "Se 4p": {"electrons_per_atom": 4.2, "centre_eV": -3.57, "lower_mark_eV": -5.9, "upper_mark_eV": -1.4}, "S 3p": {"electrons_per_atom": 4.3, "centre_eV": -4.38, "lower_mark_eV": -6.7, "upper_mark_eV": -2.2}}, "shares_within_0.3_eV_of_the_valence_band_top_percent": {"W 5d": 46, "Se 4p": 22, "Mo 4d": 20, "S 3p": 6, "the rest": 6}, "shares_within_0.3_eV_of_the_conduction_band_bottom_percent": {"W 5d": 83, "S 3p": 7, "the rest": 10}, "shares_of_the_highest_filled_state_percent": {"W 5d": 46, "Se 4p": 18, "Mo 4d": 17, "S 3p": 11, "the rest": 8}, "shares_of_the_lowest_empty_state_percent": {"W 5d": 83, "S 3p": 5, "the rest": 11}}, "structure": {"cell": {"a": 3.267, "c": 25.938}, "sites": [["W", "1a", 0, 0, 0], ["W", "1b", "1/3", "2/3", 0.2461], ["Mo", "1a", 0, 0, 0.5004], ["Mo", "1b", "1/3", "2/3", 0.7541], ["Se", "1a", 0, 0, 0.1815], ["Se", "1a", 0, 0, 0.3108], ["Se", "1a", 0, 0, 0.6897], ["Se", "1a", 0, 0, 0.8185], ["Se", "1b", "1/3", "2/3", 0.4359], ["Se", "1b", "1/3", "2/3", 0.5648], ["S", "1b", "1/3", "2/3", 0.059], ["S", "1b", "1/3", "2/3", 0.941]], "relaxed_in": "r²SCAN+rVV10", "starting_structure": "a calculated one from the Alexandria database"}, "ground_state": {"method": "r²SCAN+rVV10", "program": "our DFT code", "energy_above_hull_meV_per_atom": 11, "magnetic_order": "none"}, "notes_on_the_results": {"notes": ["Part of W 5d lies far down, among the s bands, which pull its lower mark down to −8.9 eV, so that isn't given as a value.", "The remaining notes are on the crystal's structure and ground state.", "At its size, the gap in r²SCAN+rVV10 is typically 20 to 40% too narrow, by our tests, and can be under half the real one."]}, "run_times": {"this_property": ["Our DFT code, r²SCAN+rVV10 single point with density of states (12 atoms, 300 k-points, 1,200-point k-mesh for the density of states): 45 s on 16 vCPUs (AMD EPYC)."]}}